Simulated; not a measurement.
{"subject": "A step of wet etching: the Sc–N bond of Sc(OH)F(H₂O)–NHSc(OH)₂(H₂O), attacked in water by HF with H₃O⁺, with 3 further water molecules", "context": "The cluster is a free molecule that stands for one site of ScN, with no lattice to hold it. A metal starts with at most four neighbours here, fewer than it has in many solids, and so may react far more easily than its film. Its levels include its uptake of water, which is taken to be fast, so they aren't like for like with a nonmetal's. It can take up only the case's own few waters, which it shares with any second metal, so it may still have too few. The etchant is met in acidified HF. Clusters and etchants are crossed systematically, so this needn't be a workable etch, and one step's rate isn't a film's etch rate.", "cluster_smiles": "[OH][Sc]([OH])(<-[OH2])[NH:2][Sc:1]([OH])(<-[OH2])[F]", "etchant_smiles": "[FH:3].[OH3+]", "numbered_atoms": "1 is the centre, 2 leaves it, and 3 or an atom like it attacks. Protons on N, O, S and halogens are free to move, so the names are of the starting forms.", "total_charge": 1, "method": {"search": "A learned potential (OrbMol-v2), with a correction for the solvent that we fitted to DFT, searched at random for the complexes, intermediates and saddles, with protons passing directly or by way of the other molecules. It kept only paths on which the named etchant breaks the named bond, though a water may bind the centre too, and which leave the cluster's other bonds whole. So an attack by another of the molecules, on another bond or on a capping group may be faster. It also left out structures with a further bridge to a metal, which can be much lower. Most of that search ran on a quicker network that we taught to copy the potential, which then refined the lowest. A second search tried more of the waters on each metal, and other ways of sharing them and their protons, at the minima and saddles of the likelier paths, and a third did so again at those that then seemed to decide the barrier. DFT converged those that seemed clearly lower, and ωB97M-V chose among them. B3LYP-D4 binds each of a metal's ligands about 10 kJ/mol more weakly than ωB97M-V. That, and its liking for H₃O⁺, were then allowed for in choosing those forms, the paths and the side wells. All structures are closed shells, so no path by way of radicals, or of the solid's own electrons and holes, was searched.", "structures_and_vibrations": "B3LYP-D4 in PySCF, in a C-PCM continuum of water with SMD's radii (but at least 2 Å for metals), then converged the lowest candidates, followed each saddle downhill to both its ends by relaxations in short steps, and gave the vibrations, by differences of its forces. Its basis is def2-SVP on H to F, and def2-TZVP on heavier atoms without the main groups' f functions, with diffuse functions on N, chalcogens and halogens. Every structure, vibration and energy here is from DFT or beyond. ", "energies": "Final energies are single points by PySCF, in the def2-TZVPD basis with density fitting, in SMD's continuum of water at 25 °C, with SMD18's radii for Br and I and at least 2 Å for each metal. Elements past Kr have def2's scalar-relativistic core potentials, and there is no other relativity, no spin–orbit coupling and no counterpoise correction. The second continuum is C-PCM, with 1.2 times the van der Waals radii (1.32 Å for H, and at least 2.4 Å for metals) and no surface tensions. The values in a vacuum are on the same structures. There most ions with two or more negative charges don't bind their last electrons, which only the basis holds in. CCSD(T) is a composite estimate of its basis limit in a vacuum, with ωB97M-V's solvation energy added: Hartree–Fock in quadruple zeta, MP2's correlation extrapolated from triple and quadruple zeta (both by PySCF), and Psi4's DLPNO-CCSD(T) less its local MP2 in triple zeta, with its normal cut-offs, but for a tight one on pairs and looser ones on triples. The bases are jun-cc-pV(n+d)Z for H, B to F and Al to Cl, cc-pwCVnZ for the d block, and aug-cc-pwCVnZ less its highest diffuse shell for the heavier p block, with core potentials from Cu on. The d block's outer cores and the heavier p block's d shells are correlated, and other cores are frozen. On 14 small reactions of ours, the local approximation was 0.014 eV (0.6% of their mean size) from canonical CCSD(T) on average, and at most 0.04 eV (3%), and bound every complex a little too weakly.", "charges_and_bond_orders": "Charges, Wiberg's bond orders (both in intrinsic atomic orbitals) and frontier levels are ωB97M-V's in SMD. Atoms are numbered by their lines in that point's own structure, and angles are in degrees.", "free_energies": "A free energy adds to each method's energy the zero-point and thermal terms of a rigid rotor and harmonic oscillator, with Grimme's free-rotor entropy for soft modes, at 1 mol/L. Each state is the lowest arrangement that was found for it, with no symmetry number or entropy of conformers, so values are for one bond. Changes of conformer and of hydrogen bonds, the moves of protons away from an intermediate's centre or within the reactants' and products' complexes, and a metal's uptake of water are all taken to be fast.", "barriers_and_rates": "The barrier is the largest rise in free energy along the path, from the separate reactants, their complex, or any intermediate that is reached before that rise's top. B3LYP-D4, with estimated thermal terms, judges which minima off the path are so reached. But where such a minimum seemed deep enough to raise the barrier, and its way in lay within about 30 kJ/mol of that top, ωB97M-V at 25 °C settles it for all methods. Every method's barrier is along the path that is lowest by ωB97M-V, which needn't be its own lowest. Rates are Eyring's, with no tunnelling or recrossing. The continuum is that of pure water at 25 °C at every temperature, which is a rough stand-in for a hot or concentrated bath, and its own entropy is counted in the energy. Bringing molecules together costs a gas's entropy here, so a barrier from the separate reactants probably grows too fast with temperature, by roughly 15 kJ/mol in 100 K, and these rates give no reliable activation energy."}, "known_errors": "These calculations missed their check against measurements, in every method. On 31 measured rates of molecules in water, ωB97M-V's barriers are 13 kJ/mol (17%) off on average, which is over a hundredfold in rate. It orders 49 of 53 clearly different pairs of molecules' rates rightly, but its differences are about as far off as the measured ones are large. Against 19 etch rates of Si, Ge and their compounds, each taken as one site's barrier, it's 27 kJ/mol (30%) off, and orders only 16 of 21 clear pairs rightly, so it doesn't predict selectivities. Its 22 activation energies are 30 kJ/mol (51%) too low on average. No molecule tested an oxidation, fluoride's attack on Si, or any bond of Si or Ge but Si–O, and nothing tested HfO₂, ZrO₂, a low-k film or any III–V compound but AlN. For metals, ωB97M-V's barriers are 15 kJ/mol (29%) too low on average for eight exchanges on dissolved Al and Ga. Against nine etch rates of metals' oxides they are 44 (54%) too low, and order only 8 of 14 clear pairs rightly. In our own tests, three new searches in place of the one, with an earlier and less thorough way of following them up, moved 102 barriers by 4 kJ/mol (6%) on average, 13 of them by over 10, and by at most 26. Converging and vibrating the structures again in a triple-zeta basis on every atom moved 21 smaller cases' barriers by 1.2 kJ/mol (1.4%) on average, and by at most 4. The forces leave out the grid's response. Adding it, on a finer grid, moved 34 structures' free energies by 0.3 kJ/mol on average (0.4% of a typical barrier), and by at most 3.", "separate_reactants": {"about": "The zero of every level is the cluster alone at 1 mol/L, and the etchant together with its waters at 1 mol/L, each in the continuum. That leaves out the coming together of HF and H₃O⁺ from a dilute bath, whose free energy is +21 kJ/mol by ωB97M-V at 1 mol/L, from three waters round each. The cluster's form has NH₂(Sc)(Sc) and OH(Sc) in place of the named form's NH(Sc)(Sc) and OH₂(Sc), since none was found that is clearly lower by ωB97M-V. Its metal has taken up no more water there, so the other levels include any that it then binds.", "cluster": {"centre": "Sc6", "centre's_charge": 1.5, "centre's_neighbours": [{"atoms": "Sc6–N5", "group": "NH₂(Sc), which leaves", "length_ang": 2.169, "bond_order": 0.47, "charge": -1.04, "hydrogen_bonds_accepted": 0}, {"atoms": "Sc6–O7", "group": "OH", "length_ang": 1.941, "bond_order": 0.81, "charge": -0.92, "hydrogen_bonds_accepted": 0, "angle_from_the_leaving_atom": 107}, {"atoms": "Sc6–O8", "group": "OH", "length_ang": 2.007, "bond_order": 0.61, "charge": -0.88, "hydrogen_bonds_accepted": 1, "angle_from_the_leaving_atom": 104}, {"atoms": "Sc6–F9", "group": "F", "length_ang": 1.923, "bond_order": 0.66, "charge": -0.62, "hydrogen_bonds_accepted": 0, "angle_from_the_leaving_atom": 109}], "highest_filled_eV": -10.675, "lowest_empty_eV": 0.479}, "etchant_with_its_waters": {"molecules": "HF + H₃O⁺ + 3 H₂O", "highest_filled_eV": -12.274, "imaginary_modes_counted_as_real_per_cm": ["30i"]}}, "mechanism": "binding first: the metal takes a new group, beside its waters or in place of one, and the bond breaks afterwards", "lowest_path_found": [{"point": "the reactants' complex", "molecules": "Sc₂H₁₈NO₉F²⁺ + F⁻", "free_energy_at_25_C_kJ_per_mol": {"ωB97M-V": -178.7, "PBE0-D3(BJ)": -147.1, "r²SCAN-D4": -161.9, "LC-ωPBE-D3(BJ)": -167.3, "ωB97M-V in C-PCM": -207.4}, "energy_without_thermal_terms_by_ωB97M-V_kJ_per_mol": -260.2, "centre": "Sc6", "centre's_charge": 1.45, "centre's_neighbours": [{"atoms": "Sc6–N5", "group": "NH₂(Sc), which leaves", "length_ang": 2.17, "bond_order": 0.49, "charge": -0.98, "hydrogen_bonds_accepted": 0}, {"atoms": "Sc6–O7", "group": "OH₂", "length_ang": 2.195, "bond_order": 0.32, "charge": -0.76, "hydrogen_bonds_accepted": 0, "angle_from_the_leaving_atom": 99}, {"atoms": "Sc6–O8", "group": "OH₂", "length_ang": 2.152, "bond_order": 0.39, "charge": -0.74, "hydrogen_bonds_accepted": 0, "angle_from_the_leaving_atom": 89}, {"atoms": "Sc6–F9", "group": "F", "length_ang": 1.925, "bond_order": 0.67, "charge": -0.61, "hydrogen_bonds_accepted": 0, "angle_from_the_leaving_atom": 100}, {"atoms": "Sc6–O12", "group": "OH₂", "length_ang": 2.173, "bond_order": 0.36, "charge": -0.73, "hydrogen_bonds_accepted": 0, "angle_from_the_leaving_atom": 81}, {"atoms": "Sc6–O14", "group": "OH₂", "length_ang": 2.242, "bond_order": 0.31, "charge": -0.69, "hydrogen_bonds_accepted": 0, "angle_from_the_leaving_atom": 170}], "imaginary_modes_counted_as_real_per_cm": ["19i"]}, {"point": "saddle 1", "what": "Between the two ends of its descents, Sc6–F10 forms.", "unstable_mode_per_cm": "108i", "that_mode_mostly_changes": ["Sc6–F10"], "free_energy_at_25_C_kJ_per_mol": {"ωB97M-V": -145.0, "PBE0-D3(BJ)": -118.6, "r²SCAN-D4": -131.8, "LC-ωPBE-D3(BJ)": -133.1, "ωB97M-V in C-PCM": -169.0}, "energy_without_thermal_terms_by_ωB97M-V_kJ_per_mol": -239.4, "centre": "Sc6", "centre's_charge": 1.46, "centre's_neighbours": [{"atoms": "Sc6–N5", "group": "NH₂(Sc), which leaves", "length_ang": 2.166, "bond_order": 0.49, "charge": -1.0, "hydrogen_bonds_accepted": 0}, {"atoms": "Sc6–O7", "group": "OH₂", "length_ang": 2.24, "bond_order": 0.3, "charge": -0.73, "hydrogen_bonds_accepted": 0, "angle_from_the_leaving_atom": 85}, {"atoms": "Sc6–F9", "group": "F", "length_ang": 1.903, "bond_order": 0.71, "charge": -0.59, "hydrogen_bonds_accepted": 0, "angle_from_the_leaving_atom": 108}, {"atoms": "Sc6–F10", "group": "F", "length_ang": 2.967, "bond_order": 0.07, "charge": -0.65, "hydrogen_bonds_accepted": 3, "angle_from_the_leaving_atom": 91}, {"atoms": "Sc6–O12", "group": "OH", "length_ang": 2.0, "bond_order": 0.65, "charge": -0.86, "hydrogen_bonds_accepted": 1, "angle_from_the_leaving_atom": 91}, {"atoms": "Sc6–O14", "group": "OH₂", "length_ang": 2.212, "bond_order": 0.32, "charge": -0.74, "hydrogen_bonds_accepted": 0, "angle_from_the_leaving_atom": 146}]}, {"point": "intermediate 1", "what": "an intermediate with the bond whole, and a new group other than water on the metal", "molecules": "Sc₂H₁₆NO₈F₂⁺ + H₂O", "free_energy_at_25_C_kJ_per_mol": {"ωB97M-V": -211.3, "PBE0-D3(BJ)": -175.6, "r²SCAN-D4": -191.5, "LC-ωPBE-D3(BJ)": -196.3, "ωB97M-V in C-PCM": -243.4}, "energy_without_thermal_terms_by_ωB97M-V_kJ_per_mol": -294.9, "centre": "Sc6", "centre's_charge": 1.43, "centre's_neighbours": [{"atoms": "Sc6–N5", "group": "NH₂(Sc), which leaves", "length_ang": 2.183, "bond_order": 0.48, "charge": -0.99, "hydrogen_bonds_accepted": 0}, {"atoms": "Sc6–O7", "group": "OH₂", "length_ang": 2.2, "bond_order": 0.32, "charge": -0.76, "hydrogen_bonds_accepted": 0, "angle_from_the_leaving_atom": 98}, {"atoms": "Sc6–F9", "group": "F", "length_ang": 1.934, "bond_order": 0.65, "charge": -0.62, "hydrogen_bonds_accepted": 0, "angle_from_the_leaving_atom": 99}, {"atoms": "Sc6–F10", "group": "F", "length_ang": 1.979, "bond_order": 0.55, "charge": -0.6, "hydrogen_bonds_accepted": 1, "angle_from_the_leaving_atom": 87}, {"atoms": "Sc6–O12", "group": "OH₂", "length_ang": 2.268, "bond_order": 0.29, "charge": -0.7, "hydrogen_bonds_accepted": 0, "angle_from_the_leaving_atom": 176}, {"atoms": "Sc6–O14", "group": "OH₂", "length_ang": 2.218, "bond_order": 0.31, "charge": -0.74, "hydrogen_bonds_accepted": 0, "angle_from_the_leaving_atom": 87}]}, {"point": "saddle 2", "what": "Between the two ends of its descents, Sc6–N5 breaks and H27 moves from O12 to N5.", "unstable_mode_per_cm": "953i", "that_mode_mostly_changes": ["N5–H27", "O12–H27"], "free_energy_at_25_C_kJ_per_mol": {"ωB97M-V": -152.7, "PBE0-D3(BJ)": -128.7, "r²SCAN-D4": -148.5, "LC-ωPBE-D3(BJ)": -143.1, "ωB97M-V in C-PCM": -177.5}, "energy_without_thermal_terms_by_ωB97M-V_kJ_per_mol": -231.8, "centre": "Sc6", "centre's_charge": 1.47, "centre's_neighbours": [{"atoms": "Sc6–N5", "group": "NH₂(Sc), which leaves", "length_ang": 2.682, "bond_order": 0.15, "charge": -0.96, "hydrogen_bonds_accepted": 1}, {"atoms": "Sc6–O7", "group": "OH₂", "length_ang": 2.167, "bond_order": 0.36, "charge": -0.74, "hydrogen_bonds_accepted": 0, "angle_from_the_leaving_atom": 103}, {"atoms": "Sc6–F9", "group": "F", "length_ang": 1.9, "bond_order": 0.72, "charge": -0.58, "hydrogen_bonds_accepted": 0, "angle_from_the_leaving_atom": 159}, {"atoms": "Sc6–F10", "group": "F", "length_ang": 1.953, "bond_order": 0.58, "charge": -0.59, "hydrogen_bonds_accepted": 1, "angle_from_the_leaving_atom": 81}, {"atoms": "Sc6–O12", "group": "OH₂", "length_ang": 2.146, "bond_order": 0.38, "charge": -0.81, "hydrogen_bonds_accepted": 0, "angle_from_the_leaving_atom": 62}, {"atoms": "Sc6–O14", "group": "OH₂", "length_ang": 2.171, "bond_order": 0.34, "charge": -0.75, "hydrogen_bonds_accepted": 0, "angle_from_the_leaving_atom": 76}], "other_changing_bonds": [{"atoms": "N5–H27", "length_ang": 1.389, "bond_order": 0.35}, {"atoms": "O12–H27", "length_ang": 1.149, "bond_order": 0.47}]}, {"point": "the products' complex", "molecules": "ScH₁₁NO₅⁺ + ScH₇O₄F₂", "free_energy_at_25_C_kJ_per_mol": {"ωB97M-V": -267.0, "PBE0-D3(BJ)": -231.2, "r²SCAN-D4": -250.5, "LC-ωPBE-D3(BJ)": -254.0, "ωB97M-V in C-PCM": -296.2}, "energy_without_thermal_terms_by_ωB97M-V_kJ_per_mol": -358.5, "centre": "Sc6", "centre's_charge": 1.44, "centre's_neighbours": [{"atoms": "Sc6–N5", "group": "NH₃(Sc), which leaves", "length_ang": 6.17, "bond_order": 0, "charge": -0.81, "hydrogen_bonds_accepted": 0}, {"atoms": "Sc6–O7", "group": "OH₂", "length_ang": 2.282, "bond_order": 0.27, "charge": -0.71, "hydrogen_bonds_accepted": 0}, {"atoms": "Sc6–O8", "group": "OH₂", "length_ang": 2.249, "bond_order": 0.28, "charge": -0.75, "hydrogen_bonds_accepted": 0}, {"atoms": "Sc6–F9", "group": "F", "length_ang": 1.938, "bond_order": 0.64, "charge": -0.63, "hydrogen_bonds_accepted": 0}, {"atoms": "Sc6–F10", "group": "F", "length_ang": 1.939, "bond_order": 0.64, "charge": -0.63, "hydrogen_bonds_accepted": 0}, {"atoms": "Sc6–O12", "group": "OH₂", "length_ang": 2.246, "bond_order": 0.28, "charge": -0.74, "hydrogen_bonds_accepted": 0}, {"atoms": "Sc6–O14", "group": "OH", "length_ang": 2.056, "bond_order": 0.53, "charge": -0.85, "hydrogen_bonds_accepted": 2}]}], "barrier": {"at_25_C_kJ_per_mol": {"ωB97M-V": 58.7, "PBE0-D3(BJ)": 46.9, "r²SCAN-D4": 43.0, "LC-ωPBE-D3(BJ)": 53.2, "ωB97M-V in C-PCM": 66.0}, "range_over_the_methods_kJ_per_mol": 23.0, "that_range_as_percent_of_ωB97M-V's_barrier": 39, "by_ωB97M-V_it_runs": "from intermediate 1 to saddle 2", "its_parts_by_ωB97M-V_kJ_per_mol": {"energy_in_a_vacuum": 98.4, "the_continuum": -35.4, "zero_point_energy": -9.0, "thermal_enthalpy": -3.9, "minus_T_times_entropy": 8.5}, "the_same_rise_by_the_structures'_B3LYP-D4_kJ_per_mol": 54.7}, "rates": [{"celsius": 25, "barrier_by_ωB97M-V_kJ_per_mol": 58.7, "log10_of_the_rate_per_second_with_1_mol_per_L_of_etchant_with_its_parts_together": {"ωB97M-V": 2.5, "PBE0-D3(BJ)": 4.6, "r²SCAN-D4": 5.3, "LC-ωPBE-D3(BJ)": 3.5, "ωB97M-V in C-PCM": 1.2}}, {"celsius": 80, "barrier_by_ωB97M-V_kJ_per_mol": 60.3, "log10_of_the_rate_per_second_with_1_mol_per_L_of_etchant_with_its_parts_together": {"ωB97M-V": 4.0, "PBE0-D3(BJ)": 5.7, "r²SCAN-D4": 6.3, "LC-ωPBE-D3(BJ)": 4.8, "ωB97M-V in C-PCM": 2.9}}], "net_reaction": {"about": "That bond's reaction with the neutral reagent, between separate molecules in the continuum with no explicit water, each at 1 mol/L but for water, which is pure. The form of [OH][Sc]([OH])(<-[OH2])[NH][Sc]([OH])(<-[OH2])[F] that is used has NH₂(Sc)(Sc) and OH(Sc) in place of the named form's NH(Sc)(Sc) and OH₂(Sc), since none was found that is clearly lower by ωB97M-V. The form of [NH2][Sc]([OH])([OH])<-[OH2] that is used has NH₃(Sc) and OH(Sc) in place of the named form's NH₂(Sc) and OH₂(Sc), since none was found that is clearly lower by ωB97M-V. Against eight measured equilibria, ωB97M-V's net reactions are 28 kJ/mol (109%) too favourable for the four in which HF replaces a borate's OH, and 6 (47%) off on average for the rest. Against the NBS tables (Wagman et al., J. Phys. Chem. Ref. Data 11, Suppl. 2, 1982), ωB97M-V in SMD hydrates a lone HF 14 kJ/mol (43%) too weakly, and a water 4 kJ/mol (16%) too strongly, which by itself makes the side with HF too high.", "smiles": "F + [OH][Sc]([OH])(<-[OH2])[NH][Sc]([OH])(<-[OH2])[F] >> [NH2][Sc]([OH])([OH])<-[OH2] + [OH][Sc](<-[OH2])([F])[F]", "free_energy_at_25_C_kJ_per_mol": {"ωB97M-V": -117.8, "PBE0-D3(BJ)": -109.8, "r²SCAN-D4": -116.9, "LC-ωPBE-D3(BJ)": -118.2, "CCSD(T)": -114.5, "ωB97M-V in C-PCM": -110.2}, "energy_without_thermal_terms_by_ωB97M-V_kJ_per_mol": -102.0}, "starts_in_the_search": 10607, "series": ["M(OH)F(H₂O)–NHM(OH)₂(H₂O), in which what changes is the element M", "Sc(OH)F(H₂O)–NHSc(OH)₂(H₂O) with each etchant"], "structures_ang": {"the separate cluster": ["O 1.327 1.526 -0.744", "Sc -0.676 1.460 -0.039", "O -0.676 1.663 1.877", "O -1.820 2.627 -1.067", "N -1.142 -0.612 -0.414", "Sc 0.516 -1.972 -0.096", "O 0.380 -2.625 1.726", "O 2.148 -0.828 -0.343", "F 0.435 -3.358 -1.425", "H 1.531 1.845 -1.637", "H -1.062 2.280 2.512", "H -2.360 3.394 -0.833", "H -1.482 -0.716 -1.378", "H -1.925 -0.901 0.185", "H 0.114 -3.496 2.053", "H 1.775 0.596 -0.621", "H 2.917 -0.884 0.242"], "the reactants' complex": ["O -1.570 0.589 1.279", "Sc 0.420 0.898 1.305", "O 0.088 2.304 3.031", "O 0.815 -0.844 2.254", "N 1.129 -0.026 -0.555", "Sc -0.078 -1.573 -1.483", "O -2.024 -1.048 -0.614", "O -0.683 -0.144 -2.975", "F 1.240 -2.385 -2.628", "F -0.975 2.141 -2.141", "O 0.175 2.691 0.009", "O 0.334 -2.570 0.403", "O 2.499 1.671 1.754", "O -1.319 -3.343 -2.075", "H -2.175 1.342 1.228", "H -0.731 2.218 3.545", "H 1.675 -1.027 2.659", "H -0.251 -3.281 0.708", "H 2.031 -0.453 -0.316", "H -1.923 -0.369 0.155", "H -0.147 -0.096 -3.781", "H -0.818 0.836 -2.641", "H -2.116 -3.607 -1.589", "H -2.701 -0.697 -1.212", "H -0.304 2.498 -0.875", "H 1.347 0.682 -1.262", "H 2.697 2.603 1.564", "H 0.525 -1.957 1.205", "H 0.793 2.485 3.673", "H 3.248 1.167 1.396", "H -0.272 3.453 0.406", "H -0.928 -4.157 -2.430"], "saddle 1": ["O 2.545 -0.610 0.761", "Sc 0.555 -0.622 1.641", "O 1.008 -0.010 3.426", "O 0.828 -2.695 2.477", "N 0.300 1.336 0.685", "Sc 0.478 1.639 -1.453", "O -1.650 2.326 -1.325", "O 0.106 -1.910 -0.101", "F 1.157 3.394 -1.742", "F -1.137 -0.792 -1.984", "O -1.617 -0.698 1.890", "O 2.118 0.494 -1.496", "O -2.853 0.126 -0.321", "O -0.175 0.977 -3.460", "H 3.246 -0.151 1.249", "H 1.233 -0.477 4.241", "H 0.928 -3.483 1.919", "H 1.372 -2.844 3.266", "H -0.566 1.760 1.031", "H -2.261 1.652 -0.929", "H -0.364 -1.490 -0.891", "H 0.838 -2.433 -0.461", "H 0.524 0.706 -4.078", "H -2.067 2.613 -2.153", "H -1.986 -0.254 2.670", "H 1.051 1.914 1.080", "H 2.753 0.435 -2.223", "H 2.499 -0.183 -0.174", "H -2.294 -0.328 -1.016", "H -3.773 -0.132 -0.488", "H -2.165 -0.401 1.107", "H -0.630 0.140 -3.148"], "intermediate 1": ["O 0.618 1.836 -0.737", "Sc 0.108 1.224 1.114", "O -1.791 1.829 0.975", "O 1.097 3.080 1.911", "N -0.355 -0.899 0.842", "Sc 0.346 -1.981 -0.920", "O 0.729 -0.237 -2.204", "O 2.159 0.315 1.394", "F -0.092 -3.782 -0.367", "F 2.180 -1.786 -0.201", "O -0.151 1.014 3.362", "O 1.009 -2.984 -2.843", "O -2.790 0.651 -1.217", "O -1.694 -1.701 -1.745", "H 0.133 2.559 -1.158", "H -2.432 1.751 1.695", "H 1.823 3.482 1.407", "H 1.342 3.156 2.847", "H 0.036 -1.396 1.649", "H 0.681 0.647 -1.676", "H 2.931 0.889 1.279", "H 2.307 -0.478 0.817", "H -2.120 -0.810 -1.559", "H 0.170 -0.126 -2.988", "H -0.928 0.528 3.680", "H -1.369 -1.012 0.926", "H 1.614 -2.532 -3.452", "H 1.274 -3.918 -2.842", "H -2.652 1.282 -1.939", "H -2.428 1.104 -0.399", "H 0.601 0.665 3.868", "H -2.357 -2.372 -1.521"], "saddle 2": ["O 2.194 0.652 0.476", "Sc 0.250 1.075 0.758", "O -0.243 1.690 -1.082", "O 0.632 3.220 1.288", "N -0.129 -1.135 0.745", "Sc 0.386 -1.833 -1.793", "O 0.626 0.071 -2.800", "O 0.405 0.988 3.007", "F 0.894 -2.916 -3.269", "F -1.537 -1.529 -1.948", "O -1.909 1.359 1.248", "O 0.145 -3.387 -0.334", "O -3.253 0.089 -0.664", "O 2.344 -1.467 -0.930", "H 2.869 1.331 0.334", "H -1.116 2.050 -1.292", "H 0.938 3.831 0.599", "H 1.123 3.449 2.094", "H 0.422 -1.328 1.589", "H 1.526 0.322 -3.060", "H 1.189 0.554 3.382", "H -0.348 0.673 3.532", "H 3.105 -1.464 -1.531", "H 0.276 0.814 -2.167", "H -2.488 0.884 0.582", "H -1.106 -1.160 1.057", "H -0.044 -2.448 0.300", "H -0.673 -3.908 -0.366", "H -3.998 -0.463 -0.384", "H -2.633 -0.525 -1.125", "H -2.238 1.110 2.125", "H 2.390 -0.598 -0.374"], "the products' complex": ["O 3.094 -1.163 1.306", "Sc 1.365 -1.225 0.421", "O -0.393 -1.616 -0.925", "O 0.321 0.116 1.537", "N 0.543 -2.972 1.658", "Sc -1.699 2.140 -0.969", "O -2.720 3.580 0.478", "O -2.092 0.619 0.639", "F -3.466 1.805 -1.693", "F -1.147 3.678 -2.012", "O 2.217 -2.807 -0.951", "O 0.048 2.477 0.400", "O 1.752 0.254 -1.164", "O -0.649 0.730 -2.034", "H 3.928 -1.625 1.151", "H -0.640 -0.766 -1.412", "H 0.438 0.156 2.497", "H -1.209 -1.952 -0.525", "H 0.656 -2.802 2.661", "H -3.491 3.249 0.967", "H -1.236 0.300 1.064", "H -2.568 -0.175 0.351", "H 2.254 1.042 -0.907", "H -2.155 4.006 1.143", "H 3.173 -2.826 -1.117", "H 1.024 -3.853 1.457", "H 0.303 1.633 0.884", "H 0.854 2.809 -0.023", "H -0.454 -3.144 1.505", "H 0.886 0.575 -1.581", "H 1.790 -2.973 -1.807", "H -0.732 0.731 -2.999"]}, "run_times": ["search by a learned potential (OrbMol-v2) plus a model of solvation (32 atoms): 880 s on 32 vCPUs (Intel Xeon).", "convergence of saddles, with the descents to their ends, by B3LYP-D4 in C-PCM water, in PySCF, 2 runs (32 atoms): 964 to 2,051 s each on 16 vCPUs (AMD EPYC, Intel Xeon).", "relaxation of the lowest candidates by B3LYP-D4 in C-PCM water, in PySCF, 5 runs (32 atoms): 464 to 854 s each on 16 vCPUs (AMD EPYC, Intel Xeon).", "search by a learned potential (OrbMol-v2) plus a model of solvation, 10 runs (11 to 32 atoms): 44 to 2,618 s each on 16 vCPUs (AMD EPYC, Intel Xeon).", "vibrations by B3LYP-D4 in C-PCM water, in PySCF, 5 runs (32 atoms): 1,147 to 1,863 s each on 32 vCPUs (AMD EPYC, Intel Xeon).", "def2-TZVPD single points in PySCF, in four functionals in SMD water, and in ωB97M-V also in C-PCM and a vacuum, 7 runs (32 atoms): 1,021 to 1,476 s each on 8 vCPUs (AMD EPYC, Intel Xeon).", "relaxation of the lowest candidates by B3LYP-D4 in C-PCM water, in PySCF (17 atoms): 390 s on 8 vCPUs (AMD EPYC).", "vibrations by B3LYP-D4 in C-PCM water, in PySCF (17 atoms): 359 s on 16 vCPUs (AMD EPYC).", "relaxation of the lowest candidates by B3LYP-D4 in C-PCM water, in PySCF, 8 runs (2 to 15 atoms): 12 to 165 s each on 4 vCPUs (AMD EPYC, Intel Xeon).", "vibrations by B3LYP-D4 in C-PCM water, in PySCF, 4 runs (2 to 15 atoms): 7 to 311 s each on 4 vCPUs (AMD EPYC).", "search by a learned potential (OrbMol-v2) plus a model of solvation, 2 runs (2 to 8 atoms): 11 to 172 s each on 4 vCPUs (AMD EPYC).", "def2-TZVPD single points in PySCF, in four functionals in SMD water, and in ωB97M-V also in C-PCM and a vacuum, 5 runs (2 to 17 atoms): 11 to 539 s each on 4 vCPUs (AMD EPYC)."]}